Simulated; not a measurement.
{"formula": "CrGa3", "space_group": "P4_2/mnm", "property": "electric field gradients and quadrupole couplings", "method": {"name": "r²SCAN", "program": "dft", "known_error": "In our tests on 74 crystals, 83 quadrupole couplings of various elements lay typically 10% from the measured ones, and within 25% four times in five, though small ones can be far off."}, "notes": ["The gradients are for atoms at rest. Vzz is the tensor's principal value of largest size. A coupling is the size of eQVzz/h, for the isotope's tabulated quadrupole moment Q (Stone, IAEA, INDC(NDS)-0833, 2021). A site's number counts its element's sites in the structure's order.", "The remaining notes are on the crystal's structure and ground state.", "r²SCAN puts the magnetic metals Cr, Fe and Co too low in energy beside many of their compounds, so one that has been made can seem unstable, most of all where that element is among its competing phases.", "In an intermetallic compound, boride, carbide or silicide of a transition metal, the gap in r²SCAN can be too wide as well as too narrow."], "caution": "The crystal's structure or ground state is in some doubt; see the notes after the results.", "values": {"sites": {"Cr": {"Vzz_1e21_V_per_m2": 1.55, "asymmetry": 0.19, "isotope": "53Cr", "quadrupole_coupling_size_MHz": 5.63, "highest_NQR_line_MHz": 2.83}, "Ga1": {"Vzz_1e21_V_per_m2": -21.1, "asymmetry": 0.03, "Vzz_axis": "at right angles to c (towards a neighbouring Cr)", "isotope": "69Ga", "quadrupole_coupling_size_MHz": 87.2, "highest_NQR_line_MHz": 43.6}, "Ga2": {"Vzz_1e21_V_per_m2": -18.5, "asymmetry": 0.47, "Vzz_axis": "towards a neighbouring Cr", "isotope": "69Ga", "quadrupole_coupling_size_MHz": 76.5, "highest_NQR_line_MHz": 39.6}}}, "structure": {"cell": {"a": 6.148, "c": 7.066}, "sites": [["Cr", "4f", 0.1289, 0.1289, 0], ["Ga", "4c", 0, 0.5, 0], ["Ga", "8j", 0.3286, 0.3286, 0.2518]], "relaxed_in": "r²SCAN", "starting_structure": "a calculated one from the Open Quantum Materials Database"}, "ground_state": {"method": "r²SCAN", "program": "dft", "energy_above_hull_meV_per_atom": 83, "magnetic_order": "none"}, "notes_on_the_results": {"notes": ["By Löwdin's projections, Ga1's p orbital along the axis of Vzz holds 0.86 electrons, and the two across it 0.52 each on average; Ga2's p orbital along the axis of Vzz holds 0.87 electrons, and the two across it 0.53 each on average. These counts move charge from anions to cations, so they compare only between sites with like neighbours, and to about 0.03 electron. In our tests such counts followed large changes of a gradient, but not always those of about 10%.", "The remaining notes are on the crystal's structure and ground state.", "Another structure of this formula, one built by analogy with a form of CrAl₃, in space group I4/mmm, lies 20 meV per atom below the crystal."]}, "run_times": {"this_property": ["r²SCAN single point with electric field gradients (16 atoms, 150 k-points): 20 s on 4 vCPUs (AMD EPYC).", "r²SCAN single point (16 atoms, 150 k-points): 27 s on 4 vCPUs (AMD EPYC).", "Together these used 3.1 vCPU-minutes."]}}